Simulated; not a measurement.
{"formula": "SrCrN3", "space_group": "Cmcm", "property": "plasma frequency and Fermi velocity", "method": {"name": "r²SCAN", "program": "The DFT code and BoltzTraP2 26.3.1", "known_error": "In our tests on 28 metals, its plasma frequencies missed the measured ones by 13% in the median and were mostly too high, most of all in the magnets Fe and FeSn, at 1.7 and 2.6 times the measured."}, "notes": ["BoltzTraP2 interpolated the bands from 662 irreducible k-points. The sums over the Fermi surface are at 300 K, without spin–orbit coupling. The plasma frequency is Drude's, unscreened. All electrons are taken to have one mean free path λ, which isn't calculated. Correlations that make electrons heavier are left out.", "These are the figures of the magnetic order that is given, and can change much with that order.", "The remaining notes are on the crystal's structure and ground state.", "r²SCAN can give a metal moments that are too large, or that the real one lacks, and can choose the wrong order."], "caution": "Some of these results are doubtful; see the notes after them.", "structure": {"cell": {"a": 4.141, "b": 12.067, "c": 5.58}, "sites": [["Sr", "4c", 0, 0.3681, 0.25], ["Cr", "4c", 0, 0.0907, 0.25], ["N", "4a", 0, 0, 0], ["N", "8g", 0.1557, 0.6828, 0.25]], "relaxed_in": "r²SCAN", "starting_structure": "a calculated one from the Open Quantum Materials Database"}, "values": {"plasma_frequency_eV": 1.05, "rms_fermi_velocity_1e5_m_per_s": 2.78, "resistivity_times_mean_free_path_1e-16_ohm_m2": 136, "lowest_plasma_frequency_eV": 0.76, "highest_plasma_frequency_eV": 1.45, "resistivity_times_mean_free_path_along_best_axis_1e-16_ohm_m2": 80.2, "resistivity_times_mean_free_path_along_worst_axis_1e-16_ohm_m2": 240, "spin_polarisation_of_current_percent": 55}, "ground_state": {"method": "r²SCAN", "program": "dft", "energy_above_hull_meV_per_atom": 123, "magnetic_order": "ferromagnetic", "kind_of_order_is_decided_in_this_method": false}, "notes_on_the_results": {"notes": ["The plasma frequency is 1.45 eV along a, 0.77 along c and 0.76 along b, with a root mean square of 1.05.", "The resistivity times λ is 80.2 × 10⁻¹⁶ Ω m² along a, 185 along c and 240 along b, with a harmonic mean of 136.", "The mean plasma frequency is 0.92 eV for the majority spin and 0.49 eV for the minority spin, which add in squares. In these sums the two spins have 0.06 and 0.01 states per eV and atom, with root-mean-square velocities of 2.69 and 3.19 × 10⁵ m/s. With one relaxation time, the current's spin polarisation is 55%, in favour of the majority spin.", "In this method it has few carriers, whose number rests on a slight overlap of the bands, so these figures are only rough.", "The remaining notes are on the crystal's structure and ground state.", "The magnetic order is undecided, since the lowest states are too close to rank with confidence.", "The ground state's bands, in r²SCAN, touch or overlap only slightly, and that functional can close a real gap."]}, "run_times": {"this_property": ["r²SCAN single point with band energies, 5 runs (10 atoms, 768 k-points, spin-polarised): from 18 s (bands at 102 k-points) to 21 s (bands at 662 k-points) on 16 vCPUs (AMD EPYC), summing to 99 s.", "BoltzTraP2, band interpolation and Boltzmann transport, 3 runs (10 atoms, 8 bands): from 3 s (102 irreducible k-points) to 5 s (662 irreducible k-points) on 4 vCPUs (AMD EPYC), summing to 12 s.", "Together these used 27 vCPU-minutes."]}}